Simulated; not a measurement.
{"formula": "VCr2Ru", "space_group": "F-43m", "property": "Mössbauer parameters", "of": {"nucleus": "99Ru"}, "method": {"name": "r²SCAN", "program": "dft", "known_error": "In our tests its isomer shifts missed 11 measured ones by 0.06 mm/s on average, of a range of 1.9."}, "notes": ["The parameters are for atoms at rest. Velocities are for the γ ray of 89.4 keV.", "The hyperfine field rests on the calculated magnetic order, leaves out its orbital and dipolar parts, which can be as large, and isn't given as a value. In our tests on two oxides, with parallel spins, it was 0.9 and 2.9 times the measured one.", "The isomer shift is against Ru metal, from the density at the nucleus by a straight line that is fitted to the measured shifts of 11 sites. Four of those are complex ions, which we calculated in salts of our own choice.", "The remaining notes are on the crystal's structure and ground state.", "r²SCAN puts the magnetic metals Cr, Fe and Co too low in energy beside many of their compounds, so one that has been made can seem unstable, most of all where that element is among its competing phases.", "r²SCAN can give a metal moments that are too large, or that the real one lacks, and can choose the wrong order."], "values": {"sites": {"Ru": {"isomer_shift_mm_per_s": 0.13, "quadrupole_coupling_mm_per_s": 0, "contact_hyperfine_field_T": null}}}, "structure": {"cell": {"a": 5.964}, "sites": [["V", "4a", 0, 0, 0], ["Cr", "4b", 0.5, 0.5, 0.5], ["Cr", "4c", 0.25, 0.25, 0.25], ["Ru", "4d", 0.75, 0.75, 0.75]], "relaxed_in": "r²SCAN", "starting_structure": "a calculated one from the Open Quantum Materials Database"}, "ground_state": {"method": "r²SCAN", "program": "dft", "energy_above_hull_meV_per_atom": 97, "magnetic_order": "ferrimagnetic"}, "notes_on_the_results": {"notes": ["At Ru the calculation gives a contact hyperfine field of −3.8 T, counted as positive along the crystal's net spin moment.", "By Löwdin's projections, Ru's d orbitals hold 7.35 electrons. These counts move charge from anions to cations, so they compare only between sites with like neighbours, and to about 0.03 electron."]}, "run_times": {"this_property": ["r²SCAN single point with electric field gradients (4 atoms, 27×27×27 k-mesh, spin-polarised): 57 s on 16 vCPUs (AMD EPYC).", "r²SCAN single point with electric field gradients (4 atoms, 19×19×19 k-mesh, spin-polarised): 87 s on 4 vCPUs (Intel Xeon).", "r²SCAN single point (4 atoms, 16×16×16 k-mesh, spin-polarised): 54 s on 4 vCPUs (AMD EPYC).", "Together these used 25 vCPU-minutes."]}}